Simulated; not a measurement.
{"property": "capture of carriers at a defect's level", "host": "wurtzite BeO", "formula": "BeO", "space_group": "P6_3mc", "defect": "B on a site of Be", "symbol": "B_Be", "level": "(-3/-4)", "method": "Every value is calculated by DFT, and not measured, in our plane-wave PAW DFT code. Each is under its method's name: the screened hybrid HSE06; DD-r²SCAN, which is r²SCAN with a share of 1/ε∞ = 0.338 of unscreened exact exchange; the middle-range hybrid HISS; or plain r²SCAN, whose gap is too narrow. The cell has 224 sites, on r²SCAN's lattice, with one mean-value k-point and smooth cutoffs centred on 510 eV (HSE06 and HISS) and 540 eV (DD-r²SCAN and r²SCAN). Each charge's start came from a search of many sites, shapes and spins in r²SCAN and HSE06, on an earlier build. HSE06 relaxed those starts. To find two states that a downhill path joins, one charge's structure is then given the other charge and relaxed. Each method relaxed both states at those spins, and followed each along the line through the minima, with closed shells kept unpolarised. Lower electronic states were searched for at both minima's structures, and not at the other points. The points take a looser SCF tolerance than the default, which moved a test's energy by under 0.2 meV. Where the carrier leaves its orbital on the defect, the difference of the two curves is extended as a straight line. Levels have Kumagai and Oba's correction (Phys. Rev. B 89, 195205), and count from that method's own band edges. The ions beyond the cell are added, as a second vibration that a point charge displaces, to the relaxation energies, Huang–Rhys factors, light, barriers and cross-sections. Cross-sections follow Alkauskas, Yan and Van de Walle (Phys. Rev. B 90, 075202), on each method's anharmonic curves. All take HSE06's electron–phonon coupling with the bands within 26 meV of the edge, uncorrected for the cell's charge, and a point charge's Sommerfeld factor at HSE06's harmonic mean mass. That analysis is by our own code. There is no spin–orbit coupling, dispersion term, vibrational entropy or narrowing of the gap by vibrations.", "lab_check": {"result": "This kind missed most of the marks that were set before it was compared with measurements. Only its levels passed. The figures are HSE06's, mostly for Si, Ge and GaN, and no gate oxide or silicon nitride was checked.", "levels": "Passed in HSE06 and DD-r²SCAN, and missed in the other two. 55 of 57 were found, and missed by 0.13 eV on average (10% of the gap), and by up to 0.67. DD-r²SCAN's missed by 0.13, HISS's by 0.18 and r²SCAN's by 0.28. Differences within a host missed by 0.14 eV, which is 90% of their mean size, though those over 0.2 eV had the right sign in 93% of pairs. The only three in oxides (Ga₂O₃ and ZnO) were all about 0.4 eV too shallow (34 to 71% of their depth). HSE06's gaps of GaN and AlN are 8% too narrow, and the other hybrids' 5 to 16% too wide. Oxides' gaps may be further off.", "relaxation_energies": "Missed. 20 were too large by 0.17 eV on average (53% of the measured mean), as an offset and not a factor, and the other hybrids' were larger still. In GaN about 0.07 eV of that comes from how the measured ones are defined. Changes within a host were good to 28%, and those over 0.1 eV had the right sign in 96% of pairs. Ten phonon energies were 37% too low, largely as they leave out the ions beyond the cell.", "light": "Missed. All 16 energies were too low, by 0.45 eV on average (17%; DD-r²SCAN's missed by 12% and HISS's by 11%) and by up to 1.3 in ZnO, though changes over 0.2 eV within a host all had the right sign. Ten widths in GaN were within 11% on average, but their order was unreliable.", "cross_sections": "Missed badly. 30 of 44 got a value. The 16 that release under three times their relaxation energy were off by a median factor of 10, and by up to 10⁵. The other 14 were off by a median factor of about 6,000, and by up to 10¹⁰ or more, nearly all too low, as were all 7 at attractive centres.", "barriers": "Missed. The cross-sections' own had a value for only 11, which missed by 0.02 eV on average, or as much as their size. Of the 16 classical barriers on the curves, 8 were under 0.1 eV, and the rest were 0.12 to 2.3 eV. So a high barrier or a small cross-section here doesn't show that the real capture is slow."}, "known_error": "A random sample, of 69 levels of 25 defects, was repeated in HSE06 in a cell about twice as large, at one k-point. In gaps over 2 eV the levels moved by 0.3% of the gap on average, the relaxation energies by 1.5% of their mean and the barriers by 5% of theirs. In narrower gaps those were 1.3%, 7% and 27%, the last mostly in a few cases. Cross-sections typically moved under twofold, but at worst by over 10⁵ (in Ge). By the later, fuller set of those repeats, about one in nine distances between the minima, and one in seven Huang–Rhys factors, moved by 10% or more. Searching 26 crossings in all coordinates changed their barriers by about 20% of their mean, and lowered 5 by over 0.1 eV. In a small cell, VASP's HSE06 repeated 172 sums of the two relaxation energies to 0.3% of their mean in the wider gaps, and to 0.5% in the narrower. In one more it ended in another electronic state, and was 55% higher. A barrier that rests on an extended curve is rough. Searching 61 defects again, with three times the random moves, found a lower state at 7 of their 183 stable charges (4%).", "definitions": "Q is the mass-weighted distance along the straight line from the higher charge's minimum (x = 0) to the lower's (x = 1). A charge's relaxation energy is its energy at the other's structure above its own minimum. Its phonon energy is from the cell's curvature along Q about that minimum, and its Huang–Rhys factor counts the phonons in its relaxation. A barrier on the curves is the least classical energy at which the two states meet, with the carrier at its band's edge. Tunnelling or a crossing off the line can make a real activation energy far lower, and a repulsive centre's field adds to it. Marcus's is (released − λ)²/4λ, for the mean relaxation energy λ, where the two are within twofold. A capture is inverted if it releases more than the final charge's relaxation energy. Light's energies are vertical ones, between the level and that band's edge. They're given where they lie in the gap and both charges keep the carrier on the defect, and don't show that it glows. A width is at half height, for a Gaussian. It takes one vibration along the line for all those in the cell, and so is narrower than they would give wherever soft and stiff ones both take part. A cross-section is for direct capture by many phonons alone, into one final structure, and is the coefficient over √(3kT/m), with the density-of-states mass. It leaves out capture through excited or hydrogen-like states, other vibrations, Auger capture and light, so a real one can be far larger. The carrier is taken to be in its band, though many oxides trap holes by themselves. A host's atom between the sites, with an empty site beside it, has sometimes just swung aside by about 1 Å, with its bonds whole. A small v is a vacancy.", "notes_with_values_in_HSE06_unless_they_name_another_method": ["Some of these results are doubtful; see the notes after them."], "band_gap_eV": {"HSE06": 9.56, "DD-r²SCAN": 11.71, "HISS": 10.84, "r²SCAN": 8.56}, "level_above_valence_band_eV": {"HSE06": 9.22, "DD-r²SCAN": 10.39, "HISS": 9.97, "r²SCAN": 8.42}, "distance_between_the_minima_u½Å": {"HSE06": 2.83, "DD-r²SCAN": 2.72, "HISS": 2.75, "r²SCAN": 2.77}, "longest_move_of_an_atom_Å": {"HSE06": 0.66, "DD-r²SCAN": 0.67, "HISS": 0.67, "r²SCAN": 0.66}, "part_of_each_relaxation_energy_from_ions_beyond_the_cell_eV": 0.35, "states": [{"charge": -3, "net_spin_μB": 0, "structure_in_HSE06": "One B lies 0.81 Å from a 4-fold site of O, with 1 O at 1.37 Å and 4 Be at 1.78 to 2.06 Å. A 4-fold site of Be is empty, 1.33 Å from the B. Of the host's other atoms, these have drawn together: Be–Be from 2.69 to 2.16 Å, Be–Be from 2.69 to 2.24 Å and Be–Be from 2.68 to 2.12 Å. Of the host's other atoms, these have drawn apart: O–Be from 1.64 to 2.75 Å, Be–O from 1.64 to 2.50 Å and Be–O from 1.65 to 2.59 Å.", "relaxation_energy_eV": {"HSE06": 2.22, "DD-r²SCAN": 2.32, "HISS": 2.35, "r²SCAN": 2.19}, "phonon_energy_meV": {"HSE06": 66, "DD-r²SCAN": 71, "HISS": 70, "r²SCAN": 67}, "Huang_Rhys_factor": {"HSE06": 31.0, "DD-r²SCAN": 30.0, "HISS": 31.0, "r²SCAN": 30.0}}, {"charge": -4, "net_spin_μB": 1, "structure_in_HSE06": "One B lies 0.67 Å from a 4-fold site of O, with 1 O at 1.40 Å and 5 Be at 1.74 to 1.98 Å. A 4-fold site of Be is empty, 1.45 Å from the B. Of the host's other atoms, these have drawn together: Be–Be from 2.69 to 2.15 Å, Be–Be from 2.68 to 2.24 Å and Be–Be from 2.68 to 2.15 Å. Of the host's other atoms, these have drawn apart: O–Be from 1.64 to 2.84 Å, Be–O from 1.64 to 2.55 Å, O–Be from 1.64 to 2.45 Å and Be–O from 1.65 to 2.64 Å.", "relaxation_energy_eV": {"HSE06": 1.9, "DD-r²SCAN": 1.79, "HISS": 1.86, "r²SCAN": 1.8}, "phonon_energy_meV": {"HSE06": 53, "DD-r²SCAN": 56, "HISS": 56, "r²SCAN": 54}, "Huang_Rhys_factor": {"HSE06": 32.0, "DD-r²SCAN": 28.0, "HISS": 30.0, "r²SCAN": 29.0}}], "electron_capture": {"reaction": "B_Be(-3) + e⁻ → B_Be(-4)", "centre": "repulsive", "energy_released_eV": {"HSE06": 0.34, "DD-r²SCAN": 1.32, "HISS": 0.87, "r²SCAN": 0.14}, "barrier_on_the_curves_eV": {"DD-r²SCAN": 0.06}, "Marcus's_barrier_eV": {"HSE06": 0.36, "DD-r²SCAN": 0.07, "HISS": 0.18, "r²SCAN": 0.43}, "absorbed_light_that_frees_the_carrier_eV": {"HSE06": 2.56, "DD-r²SCAN": 3.64, "HISS": 3.22, "r²SCAN": 2.33}, "doubts_on_the_cross_section": "A point charge overstates the repulsion of so heavy or weakly screened a carrier.", "direct_multiphonon_cross_section_at_300_K_cm²": {"HSE06": "under 1e-24", "DD-r²SCAN": "under 1e-24", "HISS": "under 1e-24", "r²SCAN": "under 1e-24"}, "in_HSE06": {"coupling_eV_per_u½Å": 0.0036, "coupling_taken_at": "B_Be(-4)", "Sommerfeld_factor_at_300_K": 6.6e-09}}, "hole_capture": {"reaction": "B_Be(-4) + h⁺ → B_Be(-3)", "centre": "attractive", "energy_released_eV": {"HSE06": 9.22, "DD-r²SCAN": 10.39, "HISS": 9.97, "r²SCAN": 8.42}, "barrier_on_the_curves_eV": {"HSE06": "over 2.5", "DD-r²SCAN": "over 2.5", "HISS": "over 2.5", "r²SCAN": "over 2.5"}, "Marcus's_barrier_eV": {"HSE06": "over 2.5", "DD-r²SCAN": "over 2.5", "HISS": "over 2.5", "r²SCAN": "over 2.5"}, "emitted_light_eV": {"HSE06": 7.0, "DD-r²SCAN": 8.07, "HISS": 7.62, "r²SCAN": 6.23}, "its_width_at_0_K_eV": {"HSE06": 0.75, "DD-r²SCAN": 0.77, "HISS": 0.78, "r²SCAN": 0.74}, "doubts_on_the_cross_section": "In HSE06 the capture releases over three times its relaxation energy, where one vibration gives far too little, and other routes usually take over. The coupling along the line is very weak, as it is where symmetry forbids it, so other vibrations, or a band just past the edge, may carry the capture. An attractive centre often captures much faster through its hydrogen-like states.", "direct_multiphonon_cross_section_at_300_K_cm²": {"HSE06": "under 1e-24", "DD-r²SCAN": "under 1e-24", "HISS": "under 1e-24", "r²SCAN": "under 1e-24"}, "in_HSE06": {"coupling_eV_per_u½Å": 0.0018, "coupling_taken_at": "B_Be(-3)", "Sommerfeld_factor_at_300_K": 88.0}}, "agreement_between_methods": {"the_level_lies": {"in the gap's upper half": "HSE06, DD-r²SCAN, HISS and r²SCAN"}, "the_lower_barrier_on_the_curves_is": {"the electron's": "HSE06, DD-r²SCAN, HISS and r²SCAN"}, "the_electron's_capture_is": {"not inverted": "HSE06, DD-r²SCAN, HISS and r²SCAN"}, "the_hole's_capture_is": {"inverted": "HSE06, DD-r²SCAN, HISS and r²SCAN"}, "range_of_λ_among_the_hybrids_as_percent_of_its_mean": 2}, "atoms_in_HSE06": {"orbital_that_takes_the_carrier": "By Löwdin's projections at x = 0.5 and one k-point, which can make like atoms differ, it has 58% on B1 (mostly p), 8% on O1 (mostly p), 8% on O2 (mostly p) and 7% on Be1 (mostly p), and 0% on the half of the atoms that is furthest from the defect.", "bonds_and_near_distances_that_change_most_Å_from_-3_to_-4": ["O5–Be5 1.673 → 2.454", "Be5–B1 2.409 → 1.911", "Be5–Be1 2.551 → 2.296", "Be3–Be5 2.423 → 2.242", "Be4–B1 2.062 → 1.952", "Be6–O2 1.577 → 1.490"], "columns": "atom | place at x = 0, in Å from the defect's middle | move to x = 1, in Å | moments at x = 0 and 1, in μB | Bader charges likewise", "nearest_atoms": ["B1 | -0.31 0.52 -0.27 | 0.04 0.19 0.04 | 0.00 0.35 | -0.67 -1.37", "O1 | 1.01 0.75 -0.57 | 0.07 0.00 0.01 | 0.00 0.11 | -1.74 -1.75", "O2 | -1.12 -1.32 -0.24 | -0.11 -0.24 -0.07 | 0.00 0.07 | -1.69 -1.74", "Be1 | -1.33 1.79 0.43 | 0.03 0.16 -0.02 | 0.00 0.10 | 1.69 1.68", "O3 | 0.29 -0.56 2.12 | 0.02 0.01 0.04 | 0.00 0.02 | -1.73 -1.74", "Be2 | 0.35 0.91 -1.98 | 0.02 0.00 0.03 | 0.00 0.02 | 1.73 1.73", "O4 | 1.91 -1.47 -0.35 | 0.00 -0.02 0.01 | 0.00 0.00 | -1.72 -1.73", "Be3 | -1.78 0.84 -1.58 | 0.03 0.02 0.04 | 0.00 0.03 | 1.71 1.70", "Be4 | 0.12 0.91 1.71 | -0.02 0.00 -0.03 | 0.00 0.04 | 1.72 1.72", "Be5 | -2.40 -0.52 0.33 | 0.62 0.22 0.05 | 0.00 0.08 | 1.75 1.72", "Be6 | -1.00 -2.80 0.30 | -0.05 -0.12 -0.01 | 0.00 0.00 | 1.75 1.74", "O5 | -3.77 -1.30 -0.25 | -0.12 -0.07 -0.05 | 0.00 0.00 | -1.75 -1.73"]}, "curves_in_HSE06": {"columns": "x | Q in u½Å | the cell's energy in eV above its own minimum, of B_Be(-3) | of B_Be(-4). Brackets mark a point that the curve leaves out, as one charge's electrons are changing their state there or before it, and a dash one that wasn't obtained.", "points": ["-0.58 | -1.63 | 2.675 | –", "-0.46 | -1.31 | 1.462 | –", "-0.33 | -0.95 | 0.646 | –", "-0.22 | -0.61 | 0.231 | (2.344)", "0.00 | 0.00 | 0.000 | 1.554", "0.17 | 0.47 | 0.091 | 1.122", "0.33 | 0.94 | 0.312 | 0.780", "0.50 | 1.41 | 0.609 | 0.489", "0.67 | 1.89 | 0.961 | 0.245", "0.83 | 2.36 | 1.373 | 0.069", "1.00 | 2.83 | 1.867 | 0.000", "1.24 | 3.52 | 2.820 | 0.187", "1.43 | 4.05 | 3.782 | 0.623", "1.63 | 4.61 | 5.082 | 1.413", "1.84 | 5.20 | 6.747 | 2.607"]}, "host_crystal": {"primitive_cell_Å": ["2.6907 0.0000 0.0000", "-1.3454 2.3303 0.0000", "0.0000 0.0000 4.3706"], "supercell_matrix": [[-3, -5, 1], [-5, -3, -1], [4, 1, -2]], "nearest_image_Å": 12.5, "means_over_directions_in_r²SCAN": {"optical_permittivity": 2.96, "static_permittivity": 6.98, "mean_longitudinal_optical_phonon_meV": 137}, "masses_of_one_band_and_valley_in_HSE06": {"electron": {"density_of_states": 0.57, "harmonic_mean": 0.57}, "hole": {"density_of_states": 1.5, "harmonic_mean": 0.88}}}, "notes_on_the_results": {"notes_with_values_in_HSE06_unless_they_name_another_method": ["This B_Be(-4) lies 0.54 eV above the lowest that was found at that charge, and so is metastable. The level between the two charges' lowest states is at 8.68 eV from the valence band's edge.", "The search for starts, in HSE06 or r²SCAN, met a state a little under its own lowest B_Be(-4), at this charge or another, in which the host had rearranged further or another defect had formed. That state wasn't taken as a start.", "In HSE06, DD-r²SCAN, HISS and r²SCAN the charge correction of B_Be(-4) is large or fits poorly, so the level is less sure.", "In HSE06, DD-r²SCAN, HISS and r²SCAN an atom moves by over 0.6 Å, so one straight vibration describes the change only roughly."]}, "run_times": ["HSE06 relaxation and search for lower electronic states in our DFT code, 4 runs (224 atoms): 17 to 26 s each on one H100.", "HSE06 in our DFT code: both charges' relaxations, the points of both curves, and the searches for lower electronic states (224 atoms): 186 s on one H100.", "HSE06 relaxation of the perfect supercell, and band edges in the primitive cell, in our DFT code (224 atoms): 22 s on one H100.", "HSE06 electron–phonon couplings with the band edges in our DFT code (224 atoms): 89 s on one H100.", "DD-r²SCAN in our DFT code: both charges' relaxations, the points of both curves, and the searches for lower electronic states (224 atoms): 229 s on one H100.", "DD-r²SCAN relaxation of the perfect supercell, and band edges in the primitive cell, in our DFT code (224 atoms): 14 s on one H100.", "HISS in our DFT code: both charges' relaxations, the points of both curves, and the searches for lower electronic states (224 atoms): 317 s on one H100.", "HISS relaxation of the perfect supercell, and band edges in the primitive cell, in our DFT code (224 atoms): 36 s on one H100.", "r²SCAN in our DFT code: both charges' relaxations, the points of both curves, and the searches for lower electronic states (224 atoms): 720 s on 32 vCPUs (AMD EPYC 9755).", "r²SCAN relaxation of the perfect supercell, and band edges in the primitive cell, in our DFT code (224 atoms): 10 s on 32 vCPUs (AMD EPYC)."]}